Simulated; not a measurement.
{"formula": "Ti6Al2C", "space_group": "Fm-3m", "property": "orbital make-up of the electronic states", "method": {"name": "r²SCAN, with Löwdin's projections of the states", "program": "our DFT code", "known_error": "In our tests on 61 crystals, our DFT code and VASP agreed within 0.05 eV on a centre and 1 point on a share nine times in ten, but another choice of orbitals often changes a share by 10 to 60% of itself, and typically moves a centre by 0.1 eV, or by 0.3 for an early metal's d and 0.7 for a metal's p."}, "notes": ["Our DFT code projects the states on free atoms' orbitals, made orthogonal by Löwdin's method, and our own script averages over energy, so counts and shares are approximate.", "A shell's centre is the mean energy of the middle 80% of its filled states, over all its element's atoms, and its marks are the means around their 10% and 90% points. Its count includes its share of the bonds, so a formally empty shell has one too.", "Energies are from the Fermi level, and states are counted down to −17 eV. A shell may have gaps between its marks, so its centre is a mean and needn't be a level. Weight in a distant band can pull a mark far out, and the centre too.", "Densities of states are of both spins, and are converged to about 5%, except beside narrow peaks and in dips. Those at the Fermi level are averaged over about 0.1 eV, so beside a steep edge they take in its tail.", "The rest of the states lies in shells that aren't named, such as most elements' outer s, or in no orbital, as between the atoms. Most metals' empty p shells aren't projected on, so their neighbours' counts and shares take in part of that weight."], "caution": "The crystal's structure or ground state is in some doubt; see the notes after the results.", "values": {"filled_shells": {"Ti 3d": {"electrons_per_atom": 2.9, "centre_eV": -1.67, "lower_mark_eV": -4.4, "upper_mark_eV": -0.3}, "Al 3p": {"electrons_per_atom": 2.7, "centre_eV": -2.37, "lower_mark_eV": -4.7, "upper_mark_eV": -1.3}, "C 2p": {"electrons_per_atom": 3.4, "centre_eV": -3.76, "lower_mark_eV": -5.0, "upper_mark_eV": -1.8}}, "states_at_the_fermi_level_per_eV_per_atom": 1.16, "mean_states_per_eV_per_atom_in_ranges_from_the_fermi_level": {"−1.5 to 0 eV": 0.7, "−0.3 to 0 eV": 0.53, "0 to 0.3 eV": 1.25, "0 to 1.5 eV": 1.02}, "shares_at_the_fermi_level_percent": {"Ti 3d": 84, "Al 3p": 6, "C 2p": 2, "the rest": 7}, "states_at_the_fermi_level_per_eV_per_atom_of_its_element": {"Ti 3d": 1.47, "Al 3p": 0.3, "C 2p": 0.26}}, "structure": {"cell": {"a": 8.228}, "sites": [["Ti", "24e", 0.2549, 0, 0], ["Al", "8c", 0.25, 0.25, 0.25], ["C", "4a", 0, 0, 0]], "relaxed_in": "r²SCAN", "starting_structure": "a calculated one from the Alexandria database"}, "ground_state": {"method": "r²SCAN", "program": "our DFT code", "energy_above_hull_meV_per_atom": 48, "magnetic_order": "ferromagnetic"}, "notes_on_the_results": {"notes": ["Within 1.5 eV of the Fermi level the density of states, per eV and atom and averaged over about 0.1 eV, is highest (1.58) at −0.45 eV. It stays above half of that from −0.62 to −0.28 eV. Within 1.5 eV of the Fermi level it is lowest (0.39) at −0.75 eV.", "The remaining notes are on the crystal's structure and ground state.", "DFT often gives a metal weak moments that the real one lacks, so this one's may not be real."]}, "run_times": {"this_property": ["Our DFT code, r²SCAN single point with density of states (9 atoms, 8×8×8 k-mesh, 14×14×14 k-mesh for the density of states, spin-polarised): 16 s on 16 vCPUs (AMD EPYC)."]}}